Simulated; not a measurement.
{"formula": "Li2TlHgF8", "space_group": "I-4m2", "property": "refractive index and optical absorption", "method": {"name": "r²SCAN by independent particles, moved to HSE06's gap, without excitons, local fields, phonons or spin–orbit coupling", "program": "dft", "known_error": "We have no test on magnets, and in our tests on 54 other crystals with direct gaps over 1.2 eV, it missed the refractive index measured below the gap by 3% on average."}, "notes": ["Spin–orbit coupling, which is left out, widens the band gap by an estimated 0.05 eV, and may move the onsets by as much.", "The onsets share the error of HSE06's gap. We have no test on such magnets, and in our tests on 44 magnetic insulators of 3d metals HSE06 missed the measured gap by 0.7 eV on average.", "The remaining notes are on the crystal's structure and ground state.", "r²SCAN can choose the wrong magnetic order, or give one to a crystal that really has none."], "caution": "Some of these results are doubtful; see the notes after them.", "values": {"refractive_index_at_long_wavelengths": 1.88, "electronic_permittivity": 3.54, "refractive_index_at_589_nm": 1.75, "refractive_index_at_589_nm_by_polarisation": {"across c": 1.78, "along c": 1.88}, "birefringence_at_long_wavelengths": 0.473, "birefringence_at_589_nm": 0.155, "abbe_number": null, "onset_of_direct_absorption_at_1_per_μm_eV": 1.87, "onset_above_band_gap_eV": 0.06, "onset_of_direct_absorption_at_10_per_μm_eV": 1.88, "direct_absorption_at_589_nm_per_μm": 23, "efficiency_of_an_ideal_solar_cell_0.5_μm_thick_by_direct_absorption_percent": 24.2}, "structure": {"cell": {"a": 6.756, "c": 6.965}, "sites": [["Li", "2a", 0, 0, 0], ["Li", "2c", 0, 0.5, 0.25], ["Tl", "2b", 0, 0, 0.5], ["Hg", "2d", 0, 0.5, 0.75], ["F", "8i", 0.1913, 0, 0.2002], ["F", "8i", 0.308, 0, 0.564]], "relaxed_in": "r²SCAN", "starting_structure": "a calculated one from the Alexandria database"}, "ground_state": {"method": "r²SCAN", "program": "dft", "energy_above_hull_meV_per_atom": 46, "magnetic_order": "antiferromagnetic"}, "notes_on_the_results": {"notes": ["Every transition is moved up by 1.08 eV, which makes the least direct gap 1.87 eV, as in HSE06. The band gap in HSE06 is 1.81 eV, and without phonons nothing is absorbed between the two.", "The transition across r²SCAN's least direct gap is forbidden or nearly so: its Kane energy 2|p|²/m is under 0.01 eV. No transition at that point up to 3.0 eV higher has a mean Kane energy of 1 eV. But absorption is strong just above that gap, so the transition across the least direct gap doesn't describe the edge.", "Up to 9 eV, the mean ε₂, smoothed by 0.1 eV, has 6 peaks, of which the lowest in energy and the most prominent are 6.5 at 2.0 eV, 4.0 at 4.5 eV, 1.4 at 6.4 eV and 1.8 at 8.5 eV.", "Light of 589 nm lies above the direct gap, so the index there is the real part of a complex one, which we haven't tested and which can change fast with the wavelength. The mean index doesn't rise from 656 nm to 486, where it is 3.67 and 1.19, so it has no Abbe number.", "Sunlight (AM1.5G) offers 19.3 mA/cm² above the band gap of 1.81 eV, of which a film 500 nm thick on a mirror, with no reflection at its front, absorbs 17.4 by direct transitions. With only the radiative loss of a perfect absorber with that gap, a film's efficiency would be 24.2%. That is as uncertain as the absorption near the edge.", "The shift exceeds the gap that it corrects, so the strength of the absorption near the edge is uncertain. Where that absorption is strong, the index is uncertain too, even at long wavelengths. In a magnet one shift for all transitions is crude, and those within an ion's own shell, which colour many such crystals, are missing. If p, d or f levels of Tl and Hg form a band edge, spin–orbit coupling mixes them, which can brighten a weak or forbidden transition, though not one that parity forbids.", "The order of its spins splits polarisations that the given structure makes alike, so the spread of the onsets is unsure, and the birefringence may owe something to that order.", "The remaining notes are on the crystal's structure and ground state.", "At its size, the gap in r²SCAN is typically 20 to 40% too narrow, by our tests, and can be under half the real one."]}, "run_times": {"this_property": ["HSE06 single point with band energies (24 atoms, 32 k-points, bands at 1 k-point, spin-polarised): 26 s on 16 vCPUs (AMD EPYC).", "r²SCAN single point with independent-particle optics (24 atoms, 128 k-points, 32-point k-mesh for the optics, 165 bands, k·p interpolation between the k-points, spin-polarised): 68 s on 16 vCPUs (Intel Xeon).", "r²SCAN single point with independent-particle optics (24 atoms, 128 k-points, 1 k-point for the optics, 31 empty bands, spin-polarised): 73 s on 16 vCPUs (Intel Xeon).", "Together these used 45 vCPU-minutes."]}}